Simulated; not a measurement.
{"formula": "Cs2CeInBr6", "space_group": "Pmmn", "property": "relaxed structure and formation energy", "method": {"name": "r²SCAN+U (U = 1 eV on Ce)", "program": "dft", "known_error": "On oxides and halides of Ce and uranium in our tests, it missed measured formation enthalpies by 0.04 eV per atom on average."}, "notes": ["A learned potential took the relaxation's first steps, and DFT finished it. No distortion of lower symmetry was looked for, except any that an order of spins or orbitals brings, so the crystal may be unstable against one.", "The hull is built from a list of measured and predicted phases of these elements, in the same method. Most of those were relaxed by a learned potential and then loosely by DFT, which in a few left the potential's cell as it was.", "The energies of the metals with a U, and of O₂, F₂ and Cl₂, each have a shift that is fitted to measured formation enthalpies.", "A label such as Br1 counts that element's sites, in the structure's order.", "Our list of phases has no other structure of this formula, so none was compared.", "The electrons with a U may settle in several states, and this is the lowest that a search found in this cell. The moment on Ce is the spin alone, without the orbital moment, which opposes the spin and is usually larger.", "In our tests on UO₂, CeO₂ and CeF₃, the gap in r²SCAN+U was about 1 to 3 eV too narrow (against the measured gaps in Chen and Kaltsoyannis, J. Phys. Chem. C 126, 11426, 2022; Lukens et al., Chemical Science, 2023; and Itoh et al., Journal of Luminescence, 2009).", "r²SCAN+U can choose the wrong magnetic order, or give one to a crystal that really has none."], "caution": "Some of these results are doubtful; see the notes after them.", "values": {"formation_energy_eV_per_atom": -1.872, "energy_above_hull_meV_per_atom": 40, "band_gap_eV": 2.09, "gap_is_direct": true, "least_direct_gap_eV": 2.09, "density_g_per_cm3": 3.71, "volume_Å3_per_atom": 44.82, "magnetic_order": "ferromagnetic", "kind_of_order_is_decided_in_this_method": false, "net_moment_μB_per_formula_unit": 1.0, "dimensions_of_bonding": 3, "is_polar": false, "nearest_neighbours_Å": {"Ce–Br": 2.88, "In–Br": 3.19, "Cs–Br": 3.71}, "neighbours": {"Cs": "9 Br at 3.71 to 4.24 Å", "Ce": "6 Br (2 at 2.88, 2 at 2.91 and 2 at 2.93 Å) [CeBr₆ octahedron, angles 87 to 97°]", "In": "6 Br (4 at 3.19 and 2 at 3.25 Å) [InBr₆ octahedron, angles 74 to 102°]", "Br1": "1 Ce at 2.91 Å, 1 In at 3.19 Å and 3 Cs (1 at 3.71 and 2 at 4.12 Å)", "Br2": "1 Ce at 2.93 Å, 1 In at 3.19 Å and 4 Cs (2 at 3.93 and 2 at 4.24 Å)", "Br3": "1 Ce at 2.88 Å, 1 In at 3.25 Å and 2 Cs at 3.90 Å"}, "lowest_mixture_of_other_formulas": [{"formula": "Cs2CeBr5", "space_group": "Pnma", "share_of_atoms": 0.8, "formation_energy_eV_per_atom": -2.199, "structure_is_by_analogy": true}, {"formula": "InBr", "space_group": "Cmcm", "share_of_atoms": 0.2, "formation_energy_eV_per_atom": -0.765, "structure_is_from": "the Materials Project"}], "energy_above_that_mixture_meV_per_atom": 40}, "structure": {"origin_choice": 2, "cell": {"a": 8.235, "b": 12.038, "c": 9.044}, "sites": [["Cs", "4e", 0.25, 0.5287, 0.2005], ["Ce", "2a", 0.25, 0.25, 0.7835], ["In", "2b", 0.25, 0.75, 0.7154], ["Br", "4e", 0.25, 0.0087, 0.7938], ["Br", "4f", 0.0059, 0.25, 0.0191], ["Br", "4f", 0.5114, 0.25, 0.5712]], "relaxed_in": "r²SCAN+U (U = 1 eV on Ce)", "before_relaxation": {"source": "a calculated one from the Alexandria database", "space_group": "Pmmn", "origin_choice": 2, "cell": {"a": 8.361, "b": 12.16, "c": 9.021}, "sites": [["Cs", "4e", 0.25, 0.529, 0.2016], ["Ce", "2a", 0.25, 0.25, 0.7789], ["In", "2b", 0.25, 0.75, 0.7173], ["Br", "4e", 0.25, 0.0104, 0.7881], ["Br", "4f", 0.009, 0.25, 0.0152], ["Br", "4f", 0.5086, 0.25, 0.5655]]}}, "notes_on_the_results": {"notes": ["Through its 6 Br, Ce shares corners with 6 In. Through its 6 Br, In shares corners with 6 Ce. That count leaves out Cs.", "The formation energy is relative to bcc Cs, Ce's fitted energy, tetragonal In and solid Br₂.", "The magnetic order is undecided, since the lowest states are too close to rank with confidence. The spins lie 8.2 Å or more apart and hardly couple, so they would be paramagnetic at all but the lowest temperatures.", "Occupations of the f shells' natural orbitals, out of 1 for each spin, with U = 1 eV on Ce: Ce, majority 1.00, 0.04 × 3, 0.01 × 3 and minority 0.02 × 3, 0.01 × 3, 0.00.", "The band gap is direct, at Γ. Both edges of the gap belong to the majority spin. The valence bands are as high at the zone-boundary point k = (0.5, 0.5, 0.5), to within 0.01 eV. Here k is in the reciprocal axes of the conventional cell."]}, "run_times": {"relaxation_and_ground_state": ["The learned potential PET-MAD, first guess at the structure, which DFT may not use (20 atoms): 8 s on 4 vCPUs (AMD EPYC).", "r²SCAN+U single point, 9 runs (20 atoms): from 50 s (8 k-points, spin-polarised, light settings) to 3.1 min (18 k-points, spin-polarised) on 4 vCPUs (Intel Xeon), summing to 15 min.", "r²SCAN+U single point, 4 runs (40 atoms, spin-polarised, light settings): from 28 s to 79 s (both of those: 8 k-points) on 16 vCPUs, summing to 3.3 min.", "r²SCAN+U search for the lowest filling of the orbitals, 2 runs (20 atoms, 4 k-points, spin-polarised, light settings): 53 to 60 s each on 4 vCPUs (Intel Xeon).", "r²SCAN+U relaxation, 3 runs (20 atoms, spin-polarised): from 1.7 min (54 k-points, 2 steps) to 4.1 min (18 k-points, 8 steps) on 16 vCPUs (Intel Xeon), summing to 8.1 min.", "r²SCAN+U single point with band energies, 2 runs (20 atoms, 54 k-points, spin-polarised): 88 s (bands at 49 k-points) and 91 s (bands at 34 k-points) on 16 vCPUs (Intel Xeon).", "Together these used 5.0 vCPU-hours."]}}